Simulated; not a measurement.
{"material": "amorphous Nb₀.₇Al₀.₃O₂.₂ on 4H-SiC", "family": "amorphous insulators on GaN and silicon carbide", "design": {"channel": "4H-SiC", "host": "Nb", "guest": "Al", "share": 0.3, "nitrogen": 0}, "what": "one cell of amorphous Nb₀.₇Al₀.₃O₂.₂", "formula": "Al9Nb21O66", "method": "Quenched from the melt with the learned potential PET-MAD, which also gave the vibrations, and relaxed with its cell in r²SCAN (our DFT code). The gap with vibrations is from one snapshot, so its difference from the gap at rest is noisy. A gap is at Γ. It passes over one filled level for every 20 anions, and up to as many empty ones that are spread over fewer than ten atoms. The number of empty levels that are passed over is 1 in r²SCAN, 1 in HSE06, and in dielectric-dependent PBE0 1 at rest and 3 in the snapshot. So those four gaps may not all end on the same level. With 1 empty level passed over in each, and the same filled ones, the gaps would be 3.60, 4.65, 5.70 and 5.25 eV. Our DFT code is version 0.2.0, and VASP is version 6.6.1, in our patched build r10. PET-MAD gives forces in two ways, as the gradient of its energy and by a quicker direct prediction, which needn't agree with it. This cell was quenched with the gradient, and the glasses in the method's own check against measurements with the direct forces. The optical permittivity is from r²SCAN in VASP.", "check_against_measurements": {"summary": "Barriers for holes were compared with 18 photoemission values from three groups, mostly of simple oxides on GaN. A change of insulator within one group's values was 0.63 eV off, against 1.03 eV for predicting no change, but among the metal oxides alone it was hardly better than predicting no change. Barriers for electrons failed the same check (1.6 eV off, no better than no change), and oxynitrides, the interface's own dipole and the other properties are unchecked.", "properties": {"barrier for holes": {"bar": "missed, with an error in a change of 0.63 eV, where 0.5 was allowed and predicting no change gives 1.03", "least_change_taken_as_resolved": "0.65 eV"}}, "failed": {"barrier for electrons": "an error in a change of 1.63 eV, against a bar of 0.50 and 1.60 for predicting no change"}}, "known_limit": "Against 12 measured cases on GaN and SiC, ten of this method's conduction edges were within about 0.8 eV, as often high as low. MgO's was about 3 eV too low, and that of an oxide of Al and Ti 1.5 eV too high. So a change in the barrier for electrons between insulators was no better than predicting none.", "caveats": ["By our own rule, a cell is partly crystallised if its cations' strongest Bragg peak is over half a perfect crystal's. Glassy ones have 0.15 to 0.4 of it, and some lie between.", "The hybrid's gaps of these glasses can miss those of real films by about 2 eV either way. Silica's is 9.9 eV against a measured 8.9 (Afanas'ev and Stesmans, 2000), and MgO's barriers on GaN are 2.3 eV for holes and 0.1 for electrons, against a measured 1.2 and 2.8 (Supardan and colleagues, 2019)."], "quench_ps": 13.8, "partly_crystallised": false, "density_g_cm3": 3.536, "optical_permittivity_zz": 3.562, "gap_ev": {"r2scan": 3.596, "hse06": 4.646, "dielectric_dependent_pbe0": 5.697, "dielectric_dependent_pbe0_with_vibrations": 5.444}, "cations": {"Al": {"anions_around": 4.222, "median_bond_angstrom": 1.77}, "Nb": {"anions_around": 5.143, "median_bond_angstrom": 1.924}}, "largest_force_left_ev_angstrom": 0.046, "structure_from_learned_potential": {"lattice_angstrom": [[11.549, 0.0, 0.0], [0.0, 11.549, 0.0], [0.0, 0.0, 11.549]], "sites_fractional": [["O", 0.5084, 0.8993, 0.9434], ["Nb", 0.537, 0.0337, 0.5186], ["O", 0.5998, 0.2866, 0.8216], ["O", 0.5197, 0.6819, 0.7786], ["Nb", 0.4448, 0.2994, 0.7477], ["Nb", 0.5424, 0.5982, 0.3633], ["O", 0.2085, 0.2327, 0.1171], ["O", 0.8196, 0.1296, 0.275], ["O", 0.4925, 0.9066, 0.6026], ["O", 0.162, 0.4578, 0.2775], ["Nb", 0.9591, 0.4843, 0.7427], ["O", 0.3699, 0.2625, 0.8931], ["Nb", 0.3013, 0.2066, 0.5234], ["O", 0.4967, 0.6547, 0.5448], ["O", 0.1696, 0.1305, 0.5842], ["Al", 0.4693, 0.9875, 0.0651], ["Nb", 0.8286, 0.1019, 0.6521], ["O", 0.6826, 0.0862, 0.5709], ["Nb", 0.8519, 0.5456, 0.9895], ["O", 0.4407, 0.1422, 0.0752], ["O", 0.4433, 0.8863, 0.1779], ["Al", 0.1317, 0.1996, 0.249], ["O", 0.7616, 0.0976, 0.8012], ["O", 0.8639, 0.6916, 0.0628], ["O", 0.5806, 0.4623, 0.4511], ["O", 0.3393, 0.3703, 0.4921], ["O", 0.2602, 0.9706, 0.2874], ["O", 0.0687, 0.0673, 0.2166], ["O", 0.4954, 0.394, 0.0516], ["O", 0.8144, 0.275, 0.691], ["Al", 0.5662, 0.5194, 0.0749], ["O", 0.7014, 0.51, 0.0042], ["O", 0.779, 0.2069, 0.0028], ["O", 0.5112, 0.6528, 0.0277], ["O", 0.0045, 0.2842, 0.2751], ["O", 0.1735, 0.1475, 0.8747], ["O", 0.7355, 0.3075, 0.4595], ["O", 0.3026, 0.9965, 0.003], ["O", 0.4588, 0.452, 0.7129], ["Nb", 0.7572, 0.2607, 0.8434], ["Al", 0.5405, 0.576, 0.6689], ["Al", 0.9727, 0.8745, 0.5255], ["O", 0.8629, 0.7987, 0.4523], ["O", 0.0623, 0.3533, 0.7346], ["O", 0.948, 0.8337, 0.2305], ["Nb", 0.8392, 0.7354, 0.3125], ["O", 0.2186, 0.2394, 0.3708], ["Nb", 0.7396, 0.4731, 0.4992], ["Nb", 0.286, 0.1653, 0.9952], ["O", 0.5928, 0.5494, 0.2219], ["O", 0.5066, 0.7599, 0.3314], ["O", 0.1486, 0.8683, 0.8229], ["O", 0.3046, 0.7381, 0.6798], ["O", 0.8965, 0.4972, 0.6007], ["O", 0.4104, 0.3173, 0.2548], ["Nb", 0.7392, 0.1118, 0.1317], ["Al", 0.411, 0.7766, 0.5761], ["O", 0.6169, 0.9965, 0.1357], ["O", 0.8861, 0.4235, 0.3758], ["O", 0.9197, 0.8472, 0.8818], ["Al", 0.5838, 0.8826, 0.2527], ["O", 0.3824, 0.5532, 0.3362], ["O", 0.8691, 0.3951, 0.8722], ["O", 0.635, 0.2262, 0.1811], ["O", 0.0654, 0.7834, 0.6011], ["O", 0.5815, 0.9759, 0.3782], ["Al", 0.2089, 0.8787, 0.9623], ["O", 0.8891, 0.6032, 0.8432], ["O", 0.8395, 0.9844, 0.0696], ["O", 0.2831, 0.2755, 0.6881], ["O", 0.8906, 0.9609, 0.6147], ["O", 0.712, 0.8003, 0.2421], ["O", 0.3907, 0.0916, 0.4546], ["Nb", 0.3118, 0.4047, 0.3379], ["O", 0.9572, 0.6129, 0.2908], ["Nb", 0.0956, 0.9161, 0.2592], ["O", 0.6804, 0.5207, 0.6419], ["Nb", 0.3329, 0.829, 0.302], ["O", 0.7324, 0.6103, 0.401], ["O", 0.0916, 0.8789, 0.0608], ["O", 0.4702, 0.193, 0.6226], ["O", 0.9837, 0.1269, 0.7362], ["Nb", 0.4612, 0.7489, 0.9141], ["Nb", 0.9996, 0.4628, 0.2565], ["Nb", 0.1518, 0.7424, 0.7244], ["Nb", 0.9242, 0.8528, 0.0302], ["O", 0.3023, 0.7578, 0.9441], ["Al", 0.5006, 0.2743, 0.1373], ["O", 0.3231, 0.8151, 0.4597], ["O", 0.0582, 0.9268, 0.4124], ["O", 0.9226, 0.1713, 0.5046], ["O", 0.9521, 0.4638, 0.1009], ["Nb", 0.8654, 0.2461, 0.3821], ["O", 0.198, 0.7647, 0.2486], ["Nb", 0.1195, 0.2014, 0.7299], ["O", 0.0919, 0.5889, 0.7523]]}, "structure_after_r2scan": {"lattice_angstrom": [[11.639, -0.104, 0.194], [-0.104, 11.279, -0.225], [0.194, -0.225, 11.634]], "sites_fractional": [["O", 0.5111, 0.9007, 0.944], ["Nb", 0.5466, 0.0404, 0.5287], ["O", 0.6114, 0.3124, 0.8324], ["O", 0.5123, 0.6837, 0.7741], ["Nb", 0.4602, 0.291, 0.7486], ["Nb", 0.5446, 0.602, 0.3651], ["O", 0.2099, 0.2432, 0.1124], ["O", 0.8112, 0.1282, 0.2796], ["O", 0.49, 0.9091, 0.6001], ["O", 0.1558, 0.4653, 0.2809], ["Nb", 0.9457, 0.4604, 0.7311], ["O", 0.3815, 0.2494, 0.8907], ["Nb", 0.2745, 0.2073, 0.5118], ["O", 0.4952, 0.6555, 0.5418], ["O", 0.1483, 0.1267, 0.5817], ["Al", 0.4649, 0.9853, 0.0688], ["Nb", 0.8394, 0.1147, 0.6427], ["O", 0.7062, 0.0678, 0.5582], ["Nb", 0.8569, 0.5377, 0.984], ["O", 0.437, 0.141, 0.0828], ["O", 0.4419, 0.8805, 0.1781], ["Al", 0.1265, 0.2049, 0.2374], ["O", 0.7502, 0.1089, 0.7856], ["O", 0.8666, 0.6914, 0.0551], ["O", 0.5813, 0.4605, 0.4451], ["O", 0.3079, 0.379, 0.4965], ["O", 0.2637, 0.9726, 0.2952], ["O", 0.0769, 0.0631, 0.2064], ["O", 0.4903, 0.3906, 0.0605], ["O", 0.8361, 0.2947, 0.7], ["Al", 0.571, 0.5153, 0.0752], ["O", 0.7104, 0.493, 0.0128], ["O", 0.7683, 0.2055, 0.0053], ["O", 0.5259, 0.6481, 0.0212], ["O", 0.9991, 0.2868, 0.2682], ["O", 0.178, 0.1429, 0.8786], ["O", 0.7363, 0.3058, 0.4717], ["O", 0.3015, 0.9903, 0.0049], ["O", 0.4634, 0.4438, 0.7014], ["Nb", 0.7584, 0.2626, 0.853], ["Al", 0.5356, 0.5764, 0.6622], ["Al", 0.9799, 0.8765, 0.5244], ["O", 0.8598, 0.8133, 0.4556], ["O", 0.0762, 0.3503, 0.7251], ["O", 0.9454, 0.8414, 0.2317], ["Nb", 0.8338, 0.7471, 0.3161], ["O", 0.206, 0.2366, 0.3616], ["Nb", 0.7366, 0.4794, 0.4943], ["Nb", 0.2889, 0.1624, 0.9942], ["O", 0.591, 0.5524, 0.221], ["O", 0.5046, 0.7654, 0.3354], ["O", 0.1515, 0.8483, 0.8268], ["O", 0.2981, 0.723, 0.6699], ["O", 0.8932, 0.4867, 0.5886], ["O", 0.4045, 0.3192, 0.2672], ["Nb", 0.7326, 0.113, 0.1365], ["Al", 0.405, 0.7768, 0.5725], ["O", 0.6119, 0.9971, 0.1372], ["O", 0.8683, 0.4267, 0.3593], ["O", 0.9218, 0.8503, 0.883], ["Al", 0.5788, 0.8873, 0.2554], ["O", 0.3809, 0.5594, 0.3424], ["O", 0.8888, 0.3819, 0.8861], ["O", 0.631, 0.2321, 0.1904], ["O", 0.0639, 0.7798, 0.5954], ["O", 0.5699, 0.9907, 0.3774], ["Al", 0.2112, 0.8658, 0.9624], ["O", 0.8743, 0.5861, 0.8309], ["O", 0.839, 0.9886, 0.075], ["O", 0.3035, 0.2472, 0.6782], ["O", 0.9123, 0.9752, 0.6189], ["O", 0.7104, 0.811, 0.2471], ["O", 0.3974, 0.1144, 0.4812], ["Nb", 0.301, 0.4138, 0.342], ["O", 0.9497, 0.6206, 0.2912], ["Nb", 0.0999, 0.9118, 0.2554], ["O", 0.6796, 0.5351, 0.6359], ["Nb", 0.3314, 0.8281, 0.3049], ["O", 0.7258, 0.6217, 0.4002], ["O", 0.0921, 0.8677, 0.0604], ["O", 0.5238, 0.1797, 0.6486], ["O", 0.98, 0.1344, 0.7556], ["Nb", 0.4659, 0.7445, 0.9177], ["Nb", 0.9962, 0.469, 0.2511], ["Nb", 0.1448, 0.7286, 0.7141], ["Nb", 0.9258, 0.8548, 0.0298], ["O", 0.3089, 0.7479, 0.9516], ["Al", 0.4964, 0.2748, 0.1489], ["O", 0.3173, 0.8143, 0.4614], ["O", 0.0619, 0.9274, 0.4086], ["O", 0.9294, 0.1834, 0.5015], ["O", 0.9612, 0.4693, 0.0969], ["Nb", 0.8629, 0.2492, 0.3813], ["O", 0.1982, 0.7622, 0.2439], ["Nb", 0.1211, 0.1947, 0.7364], ["O", 0.0779, 0.5783, 0.741]]}, "run_times": ["r²SCAN and HSE06 on the channel's crystal in our DFT code (8 atoms): 8 s on 16 vCPUs (Intel Xeon).", "melt and quench of the insulator on the channel with PET-MAD, 10 runs (276 atoms): 1,043 to 2,283 s each on 16 vCPUs (AMD EPYC).", "r²SCAN relaxation of the stack in our DFT code, 10 runs (372 atoms): 255 to 457 s each on 16 vCPUs (AMD EPYC, Intel Xeon).", "melt, quench and vibrations of the glass with PET-MAD, on its energy's gradient, 6 runs (96 atoms): 3,819 to 3,945 s each on 4 vCPUs (AMD EPYC).", "r²SCAN relaxation of the glass in our DFT code, 6 runs (96 atoms): 129 to 460 s each on 16 vCPUs (AMD EPYC, Intel Xeon).", "levels of the glass in our DFT code, once with HSE06 and twice with dielectric-dependent PBE0, 6 runs (96 atoms): 182 to 456 s each on 16 vCPUs (AMD EPYC, Intel Xeon)."]}